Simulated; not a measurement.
{"formula": "PbZrO3", "space_group": "I4/mcm", "property": "phonon spectrum", "method": {"name": "harmonic phonons by finite displacements in r²SCAN", "program": "Our DFT code for the forces and phonopy 4.13 for the interpolation, with our own scripts for the force constants and sums", "known_error": "In our tests of r²SCAN, 11 of 136 crystals with a measured structure had an imaginary mode, and in 7 crystals whose lowest mode was at 20i to 73i cm⁻¹, VASP's lay within 9 cm⁻¹ of it."}, "notes": ["The force constants are from frozen waves at 4 distinct wavevectors, on a superlattice that is at least 11 Å across.", "The LO–TO splitting is from Born charges and ε∞ found by perturbation theory in our DFT code with r²SCAN.", "The zone's boundary is listed only where a wave doubles the cell.", "The dispersion's lines are in the reciprocal axes of the conventional cell, and run from Γ up to the wave that doubles the primitive cell. A point with * is interpolated, which is least sure for the lowest branches, and can make a real mode imaginary. At ζ = 0 the longitudinal modes have their shift for that direction.", "A negative frequency is an imaginary one.", "Wavevectors q are in the reciprocal axes of the conventional cell.", "The vibrations are calculated without spin–orbit coupling, which can shift them with such heavy atoms.", "The remaining notes are on the crystal's structure and ground state.", "The gap in r²SCAN is typically 20 to 30% too narrow, by our tests.", "With spin–orbit coupling a gap in r²SCAN is usually too narrow, so it needn't be nearer the real one than the gap without."], "caution": "Some of these results are doubtful; see the notes after them.", "structure": {"cell": {"a": 5.807, "c": 8.388}, "sites": [["Pb", "4b", 0, 0.5, 0.25], ["Zr", "4c", 0, 0, 0], ["O", "4a", 0, 0, 0.25], ["O", "8h", 0.1956, 0.6956, 0]], "relaxed_in": "r²SCAN", "starting_structure": "a calculated one from the Open Quantum Materials Database"}, "values": {"has_imaginary_modes": true, "most_imaginary_frequency_cm-1": -110, "most_imaginary_at": "q = (1/2, 1/2, 0)", "highest_frequency_cm-1": 790, "optical_frequencies_at_gamma_cm-1": [-102, -98, -98, -63, -63, 46, 67, 67, 169, 169, 176, 207, 207, 240, 248, 292, 292, 292, 311, 311, 344, 481, 481, 507, 542, 548, 790], "frequencies_at_zone_boundary_cm-1": {"q = (1/2, 1/2, 0)": [-110, -32, -2, 38, 45, 48, 96, 97, 106, 131, 174, 174, 185, 193, 217, 232, 241, 266, 269, 286, 311, 327, 395, 428, 460, 475, 499, 553, 691, 766], "q = (0, 0, 1)": [-56, -56, 15, 15, 30, 85, 85, 109, 132, 133, 133, 168, 169, 214, 214, 227, 237, 237, 260, 260, 304, 304, 415, 428, 476, 476, 486, 546, 721, 750], "q = (1/2, 0, 1/2)": [-47, -47, -36, -36, 51, 51, 68, 68, 112, 112, 197, 197, 212, 212, 233, 233, 244, 244, 264, 264, 295, 295, 394, 394, 512, 512, 528, 528, 736, 736]}, "dispersion_cm-1": {"(ζ, 0, 0)": {"ζ = 0": [-102, -98, -98, -63, 0, 0, 0, 46, 67, 67, 100, 169, 176, 194, 207, 240, 248, 279, 292, 292, 311, 311, 344, 369, 481, 507, 542, 548, 636, 790], "ζ = 1/2*": [-47, -45, -35, 32, 40, 66, 81, 107, 115, 117, 143, 176, 202, 202, 232, 233, 244, 253, 272, 280, 285, 314, 384, 400, 510, 513, 515, 532, 702, 773], "ζ = 1": [-56, -56, 15, 15, 30, 85, 85, 109, 132, 133, 133, 168, 169, 214, 214, 227, 237, 237, 260, 260, 304, 304, 415, 428, 476, 476, 486, 546, 721, 750]}, "(ζ, ζ, 0)": {"ζ = 0": [-102, -98, -98, -63, 0, 0, 0, 46, 67, 67, 100, 169, 176, 194, 207, 240, 248, 279, 292, 292, 311, 311, 344, 369, 481, 507, 542, 548, 636, 790], "ζ = 1/4*": [-105, -63, -12, 20, 39, 55, 69, 77, 80, 111, 147, 171, 184, 199, 216, 229, 248, 249, 270, 285, 313, 335, 359, 399, 478, 510, 515, 556, 672, 784], "ζ = 1/2": [-110, -32, -2, 38, 45, 48, 96, 97, 106, 131, 174, 174, 185, 193, 217, 232, 241, 266, 269, 286, 311, 327, 395, 428, 460, 475, 499, 553, 691, 766]}, "(0, 0, ζ)": {"ζ = 0": [-98, -98, -63, -63, 0, 0, 0, 46, 67, 67, 103, 169, 169, 207, 207, 240, 248, 292, 292, 292, 311, 311, 344, 371, 481, 481, 542, 548, 670, 790], "ζ = 1/2*": [-72, -72, -27, -27, 36, 69, 69, 85, 95, 95, 157, 183, 183, 196, 209, 214, 214, 221, 289, 289, 306, 306, 388, 405, 479, 479, 527, 544, 698, 766], "ζ = 1": [-56, -56, 15, 15, 30, 85, 85, 109, 132, 133, 133, 168, 169, 214, 214, 227, 237, 237, 260, 260, 304, 304, 415, 428, 476, 476, 486, 546, 721, 750]}}, "density_of_states": {"bin_width_cm-1": 40, "percent_of_modes": [5, 10, 6, 5, 8, 11, 10, 8, 1, 3, 3, 2, 7, 5, 0, 0, 0, 2, 3, 2], "percent_imaginary": 9.5}, "mean_frequency_cm-1": null, "zero_point_energy_meV_per_atom": null, "vibrational_entropy_J_per_K_mol_atoms": null, "isochoric_heat_capacity_J_per_K_mol_atoms": null}, "ground_state": {"method": "r²SCAN", "program": "our DFT code", "energy_above_hull_meV_per_atom": 56, "magnetic_order": "none"}, "notes_on_the_results": {"notes": ["There are imaginary modes at 4 of the 4 wavevectors that were calculated. The lowest calculated mode is 110i cm⁻¹ at q = (1/2, 1/2, 0). It has 96% of its kinetic energy on O. O moves furthest. So the crystal would distort at 0 K, unless zero-point motion prevents it. Heat can make such a structure stable, which harmonic phonons can't show.", "The optical frequencies at Γ are without the shift of the longitudinal modes, which takes none above the highest.", "The sums over the modes don't count as values, since they need every mode to be real. With every imaginary mode, which is 9.5% of all, taken as a real one of the same size, the sums over the zone give a mean frequency of 260 cm⁻¹, a zero-point energy of 48.3 meV per atom, and at 298 K an entropy of 30.9 and a heat capacity of 21.1 J/(K·mol of atoms). The lowest gap in the spectrum runs from 428 to 460 cm⁻¹.", "The remaining notes are on the crystal's structure and ground state.", "Another structure of this formula, a measured one (COD 2003071) in space group Pbam, lies 22 meV per atom below the crystal."]}, "run_times": {"this_property": ["Our DFT code, r²SCAN single point, 9 runs (10 atoms, 128 k-points): 10 to 24 s each on 4 vCPUs (AMD EPYC), summing to 3.1 min.", "Our DFT code, r²SCAN single point, 17 runs (20 atoms, 64 k-points): 10 to 20 s each on 16 vCPUs (AMD EPYC), summing to 4.0 min.", "Our DFT code, r²SCAN DFPT permittivity and Born charges with their ground state (10 atoms, 5×5×5 k-mesh, further k-points of its own for the field's response): 14 s on 16 vCPUs (AMD EPYC).", "phonopy, phonon spectrum and thermal properties from given force constants (10 atoms): 3 s on 4 vCPUs (Intel Xeon).", "phonopy, phonon density of states from given force constants (10 atoms): 2 s on 4 vCPUs (Intel Xeon).", "phonopy, phonon dispersion from given force constants (10 atoms): 1 s on 4 vCPUs (Intel Xeon).", "Together these used 80 vCPU-minutes."]}}